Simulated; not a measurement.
{"material": "amorphous W₇₉B₂₁", "nominal_atomic_percent": {"B": 21.0, "W": 79.0}, "how_its_cells_were_made": "The learned potential PET-MAD-S 1.6 cooled 6 melts of about 100 atoms (starting temperature 4500 K) at 120 K/ps, with its pressure corrected to DFT's, to 45% of their starting temperature, and then to 300 K in a few ps. VASP, in r²SCAN at one k-point, without spin, then relaxed each glass's atoms and volume at 0 K. So fast a quench leaves more disorder than a real glass has, and the composition may really crystallise or unmix.", "cell": "Number 3 of 6. One cell's values scatter about the glass's.", "atoms_in_the_cell": {"B": 22, "W": 81}, "structure": {"method": "A learned potential's quench, relaxed in r²SCAN by VASP.", "cubic_cell_side_angstrom": 11.331, "positions_angstrom": {"B": [[9.58, 0.98, 2.23], [1.64, 7.43, 4.31], [3.08, 2.82, 8.87], [6.61, 1.57, 8.06], [2.27, 6.92, 7.56], [7.68, 1.56, 10.83], [7.37, 8.8, 1.59], [6.62, 3.02, 4.46], [11.21, 8.65, 11.07], [8.87, 5.45, 3.79], [0.32, 0.87, 10.76], [1.46, 7.37, 2.49], [3.5, 0.59, 6.68], [5.55, 3.62, 6.04], [6.31, 6.04, 7.91], [5.19, 8.61, 4.5], [3.98, 10.05, 0.9], [7.57, 4.71, 7.54], [7.35, 5.35, 9.22], [6.3, 1.99, 9.84], [5.45, 2.95, 1.55], [5.21, 7.3, 2.1]], "W": [[0.05, 6.04, 8.03], [8.94, 8.85, 11.31], [2.59, 9.95, 7.48], [5.43, 10.17, 7.41], [7.0, 10.12, 5.08], [2.42, 10.93, 2.53], [3.38, 8.04, 5.81], [11.12, 6.06, 3.66], [9.11, 6.16, 10.42], [8.17, 1.04, 4.22], [7.63, 2.31, 1.88], [9.09, 7.63, 4.99], [5.12, 5.72, 9.93], [9.3, 4.72, 1.33], [5.51, 1.17, 3.18], [1.13, 0.98, 6.21], [9.47, 11.08, 9.86], [11.18, 0.49, 3.8], [11.11, 10.35, 7.58], [4.49, 1.01, 8.78], [6.04, 9.31, 11.2], [0.67, 1.65, 1.67], [4.68, 5.1, 1.42], [5.62, 9.88, 2.5], [6.91, 4.73, 2.71], [1.91, 0.95, 8.71], [9.91, 3.13, 3.37], [6.96, 3.84, 11.1], [6.23, 7.73, 6.31], [1.82, 8.97, 0.81], [10.3, 8.26, 9.01], [10.18, 2.09, 6.03], [6.93, 7.58, 3.51], [8.4, 9.25, 7.38], [7.1, 5.28, 5.35], [6.89, 6.69, 0.57], [1.1, 3.33, 4.41], [4.07, 7.63, 0.2], [10.88, 10.67, 1.05], [0.53, 4.14, 1.61], [9.9, 10.28, 5.39], [5.59, 1.35, 5.94], [11.26, 4.75, 10.25], [0.76, 3.52, 7.48], [3.69, 9.93, 9.92], [4.41, 3.75, 4.2], [2.46, 5.48, 0.1], [7.08, 7.82, 9.24], [2.89, 1.37, 4.34], [9.3, 3.89, 8.64], [9.08, 7.22, 2.12], [3.33, 2.93, 6.66], [0.86, 10.18, 9.89], [10.02, 4.86, 5.78], [8.83, 9.84, 3.0], [2.58, 0.47, 0.03], [1.66, 7.54, 9.74], [2.41, 5.46, 2.91], [8.32, 0.43, 7.21], [5.29, 0.79, 0.42], [4.41, 5.55, 6.74], [1.53, 9.94, 4.94], [8.66, 6.56, 7.51], [4.61, 6.33, 4.1], [2.75, 4.96, 8.78], [0.0, 8.86, 3.21], [5.72, 3.62, 8.3], [4.25, 7.73, 8.49], [7.95, 11.18, 0.99], [10.71, 1.69, 8.73], [0.21, 7.88, 6.18], [4.32, 3.16, 10.76], [9.82, 2.2, 0.16], [7.76, 2.88, 6.43], [1.86, 5.48, 5.76], [3.35, 8.47, 2.99], [3.21, 2.63, 1.91], [1.55, 2.88, 10.6], [0.04, 6.79, 0.92], [6.91, 11.1, 9.5], [4.22, 10.52, 4.9]]}}, "density": {"method": "The volume that VASP's r²SCAN gave after the learned potential's quench.", "known_error": "Against 31 measured amorphous metals it was 3% high on average, and its root-mean-square error in a change was 9%.", "g_per_cm3": 17.3}, "resistivity": {"method": "Calculated by the Kubo–Greenwood formula, in r²SCAN without spin, by our plane-wave PAW DFT code, at 500 eV on a shifted 3×3×3 mesh. The formula's delta function is broadened to a half-width of 0.1 eV at 1/e of its height. The conductivity is averaged over the axes. The structure is VASP's relaxed one, with no thermal motion, so the temperature enters only by the Fermi function. Spin–orbit coupling, localisation beyond the cell, and a real sample's impurities, voids and surfaces are left out.", "known_error": "It narrowly missed our bar on 93 measured amorphous metals with under 40% of Mn, Fe and Co. It was about 10% low on average, and the root-mean-square error of the logarithm was 26% (32% among films), against 53% for one constant. By a split made afterwards, the 71 that are based on transition metals give 21% against 28%, with 83% of clearly different pairs in the right order, where our bar is 85%. All ten that measure over 300 µΩ cm came out at 0.4 to 0.7 of that. Only one of the 93 held nitrogen, and none was a boride or phosphide of an early transition metal.", "at_300_k_microohm_cm": 155.0, "at_other_broadenings_microohm_cm": {"0.05 eV": 148.0, "0.2 eV": 155.0, "0.4 eV": 147.0}, "notes_on_the_results": {"cautions": ["Among the checked alloys that were calculated at 100 to 200 µΩ cm, one constant did as well as this method (22%), so a small difference from another such alloy may not be real."]}}, "density_of_states": {"method": "Our sums over the same levels, in r²SCAN without spin, by our plane-wave PAW DFT code, each broadened by exp(−x²/s²) with s = 0.15 eV, and counting both spins.", "known_error": "It wasn't checked against measurements. A measured Sommerfeld coefficient is larger than the bare one, by the electrons' coupling to vibrations and spins.", "at_the_fermi_level_per_ev_and_atom": 0.51}, "run_times": ["r²SCAN ground state and Kubo–Greenwood sums in our DFT code (103 atoms): 212 s on 16 vCPUs (AMD EPYC)."]}